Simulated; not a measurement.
{"formula": "LaRhSe", "space_group": "P3m1", "property": "relaxed structure and formation energy", "method": {"name": "r²SCAN", "program": "dft", "known_error": "On compounds other than oxides and halides in our tests, it missed measured formation enthalpies by 0.06 eV per atom and volumes by 1.6% on average. Its competing phases and elements may have used any of our builds. Put on one zero, their energies agreed within 0.13 meV per atom in nine of ten, but about one magnetic run in fifty ended in another state."}, "notes": ["A learned potential took the relaxation's first steps, and DFT finished it. No distortion of lower symmetry was looked for, except any that an order of spins or orbitals brings, so the crystal may be unstable against one.", "The hull is built from a list of measured and predicted phases of these elements, in the same method. Most of those were relaxed by a learned potential and then loosely by DFT, which in a few left the potential's cell as it was.", "In our tests the cohesive energies of 22 transition metals missed by 0.4 eV per atom on average, and a compound carries its elements' errors in proportion.", "The states at the Fermi level are averaged over about 0.1 eV.", "The formation energy is relative to double hcp La, fcc Rh and trigonal Se.", "Our list of phases has no other structure of this formula, so none was compared."], "structure": {"cell": {"a": 4.361, "c": 3.925}, "sites": [["La", "1a", 0, 0, 0], ["Rh", "1b", "1/3", "2/3", 0.4748], ["Se", "1c", "2/3", "1/3", 0.5085]], "relaxed_in": "r²SCAN", "before_relaxation": {"source": "a calculated one from the Alexandria database", "space_group": "P3m1", "cell": {"a": 4.385, "c": 3.912}, "sites": [["La", "1a", 0, 0, 0], ["Rh", "1b", "1/3", "2/3", 0.4738], ["Se", "1c", "2/3", "1/3", 0.5114]]}}, "values": {"formation_energy_eV_per_atom": -1.441, "energy_above_hull_meV_per_atom": 110, "cohesive_energy_eV_per_atom": 5.41, "band_gap_eV": 0.0, "states_at_fermi_level_per_eV_per_atom": 0.1, "unenhanced_sommerfeld_coefficient_mJ_per_K2_per_mol_of_atoms": 0.24, "density_g_per_cm3": 8.24, "volume_Å3_per_atom": 21.55, "magnetic_order": "none", "dimensions_of_bonding": 3, "is_polar": true, "nearest_neighbours_Å": {"Rh–Se": 2.52, "La–Rh": 3.13}, "neighbours": {"La": "6 Rh (3 at 3.13 and 3 at 3.25 Å), 6 Se (3 at 3.17 and 3 at 3.21 Å) and 2 La at 3.92 Å [LaSe₆ trigonal prism]", "Rh": "3 Se at 2.52 Å and 6 La (3 at 3.13 and 3 at 3.25 Å) [RhSe₃ trigonal plane]", "Se": "3 Rh at 2.52 Å and 6 La (3 at 3.17 and 3 at 3.21 Å)"}, "shortest_distances_of_other_pairs_Å": {"Rh–Rh": 3.92}, "lowest_mixture_of_other_formulas": [{"formula": "La2Se3", "space_group": "Pnma", "share_of_atoms": 0.556, "formation_energy_eV_per_atom": -2.348, "structure_is_by_analogy": true}, {"formula": "LaRh3", "space_group": "P6_3/mmc", "share_of_atoms": 0.444, "formation_energy_eV_per_atom": -0.553, "structure_is_from": "the Materials Project"}], "energy_above_that_mixture_meV_per_atom": 110}, "notes_on_the_results": {"notes": ["Through its 6 Se, La shares faces with 2 La, edges with 6 La and 6 Rh, and corners with 12 La (La–Se–La 134°) and 6 Rh. Through its 3 Se, Rh shares edges with 6 La, and corners with 6 La and 6 Rh (Rh–Se–Rh 120°).", "No lower state came from starting with parallel spins.", "It has no gap, as the valence and conduction bands overlap, by at least 0.58 eV."]}, "run_times": {"relaxation_and_ground_state": ["The learned potential PET-MAD, first guess at the structure, which DFT may not use (3 atoms): 13 s on 4 vCPUs (AMD EPYC).", "r²SCAN single point, 4 runs (3 atoms): from 6 s (576 k-points, light settings) to 11 s (576 k-points, spin-polarised, light settings) on 4 vCPUs (AMD EPYC), summing to 37 s.", "r²SCAN relaxation (3 atoms, 750 k-points, 6 steps): 15 s on 4 vCPUs (AMD EPYC).", "r²SCAN relaxation (3 atoms, 3,825 k-points, 3 steps): 14 s on 16 vCPUs (AMD EPYC).", "r²SCAN single point with band energies, 2 runs (3 atoms, 810 k-points): 7 s (bands at 8 k-points) and 14 s (bands at 421 k-points) on 4 vCPUs (AMD EPYC).", "r²SCAN single point with band energies (3 atoms, 810 k-points, bands at 1,338 k-points): 11 s on 16 vCPUs (AMD EPYC).", "Together these used 12 vCPU-minutes."]}}